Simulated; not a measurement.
{"material": "Ce(001) on TaSi₂(10−11) (C40 structure)", "family": "metal films on ceramics with which they would react", "design": {"metal": "Ce(001)", "substrate": "TaSi2(10-11)"}, "interface": "Ce(001) on TaSi₂(10−11) (C40 structure)", "metal_structure": "fcc", "model": "A clean film on a clean face, at 0 K. It is strained to a common cell with at least six of its atoms to a layer, and never to a smaller one or a multiple of that, even where the two lattices match, so it usually meets the face at many different sites. The work of adhesion is the work to part them, or twice the metal's surface energy if that is less. The contact angle follows from it by the Young–Dupré equation.", "method": "r²SCAN+rVV10 with PAW at 450 eV, in the DFT code. The learned potential PET-MAD searched for the face's reconstruction and the film's placing, and DFT relaxed the lowest that it found, with the ceramic's lower half held and the film's outer layers rigid. There is no dipole correction. Each material's crystal and surface energy, and an insulator's band edges, were calculated once beforehand, and aren't among this design's timed runs.", "check_against_measurements": {"summary": "This method failed its check. On 45 pairs that would react, changes in the work of adhesion were 1.3 J/m² from those of liquid drops, mostly read at second hand, where 0.45 was allowed and predicting none gives 0.94. Under half of the large changes had the right sign. The drops' works were divided by 0.78, for temperature. A real drop lies on the products of its reaction, while this film lies on the unreacted crystal. The angle was not scored, and the height and any barrier are unchecked.", "properties": {}}, "caution": "Some of these results are doubtful; see the notes after them.", "work_of_adhesion_J_per_m2": 2.9, "work_to_part_J_per_m2": 2.9, "work_to_part_before_sides_relax_J_per_m2": 3.48, "work_to_part_by_PET_MAD_J_per_m2": 2.62, "given_back_as_sides_relax_J_per_m2": {"film": 0.45, "ceramic": 0.13}, "contact_angle_degrees": 10, "metal_surface_energy_J_per_m2": 1.46, "ceramic_surface_energy_mean_of_both_faces_J_per_m2": 2.44, "first_layer_above_highest_ceramic_atom_angstrom": 1.5, "first_layer_to_nearest_ceramic_atom": {"Ce–Si": {"least_angstrom": 2.77, "mean_angstrom": 2.97, "film_atoms": 10, "film_atoms_near_the_least": 9, "near_means_within_angstrom": 0.35}, "Ce–Ta": {"least_angstrom": 3.01, "mean_angstrom": 3.25, "film_atoms": 10, "film_atoms_near_the_least": 7, "near_means_within_angstrom": 0.35}}, "in_the_top_angstrom_of_a_cell_of_the_bare_face": "2 Si and 1 Ta", "area_angstrom2": 110.8, "film_principal_strains": [0.0604, -0.0213], "angle_as_laid_between_film_shortest_in_plane_bond_and_face_shortest_repeat_degrees": 28.4, "k_mesh": [3, 3, 1], "crystals": ["TaSi₂ is indexed in P6422, with a = 4.767 Å, c = 6.556 Å, as DFT relaxed it. It started from the Crystallography Open Database's entry 1532207, which PET-MAD relaxed first."], "structure_relaxed_by_PET_MAD": {"cell_angstrom": [[-5.302, -9.112, 0.0], [9.507, -4.556, 0.0], [0.0, 0.0, 29.733]], "elements": ["Si", "Si", "Si", "Si", "Si", "Si", "Si", "Si", "Si", "Si", "Si", "Si", "Ta", "Ta", "Ta", "Ta", "Ta", "Ta", "Ta", "Ta", "Ta", "Si", "Si", "Si", "Si", "Si", "Si", "Si", "Si", "Si", "Si", "Si", "Si", "Si", "Si", "Si", "Si", "Si", "Si", "Ta", "Ta", "Ta", "Ta", "Ta", "Ta", "Ta", "Ta", "Ta", "Si", "Si", "Si", "Si", "Si", "Si", "Si", "Si", "Si", "Si", "Si", "Si", "Si", "Si", "Si", "Si", "Si", "Si", "Ta", "Ta", "Ta", "Ta", "Ta", "Ta", "Ta", "Ta", "Ta", "Si", "Si", "Si", "Si", "Si", "Si", "Ce", "Ce", "Ce", "Ce", "Ce", "Ce", "Ce", "Ce", "Ce", "Ce", "Ce", "Ce", "Ce", "Ce", "Ce", "Ce", "Ce", "Ce", "Ce", "Ce", "Ce", "Ce", "Ce", "Ce", "Ce", "Ce", "Ce", "Ce", "Ce", "Ce", "Ce", "Ce", "Ce", "Ce", "Ce", "Ce", "Ce", "Ce", "Ce", "Ce"], "positions_angstrom": [[1.643, -8.178, 5.619], [0.242, -3.622, 5.619], [3.045, -12.734, 5.619], [-0.292, -9.521, 5.5], [-1.694, -4.965, 5.5], [6.411, -4.965, 5.5], [-3.627, -8.515, 6.242], [4.478, -8.515, 6.242], [3.077, -3.959, 6.242], [-1.061, -6.675, 6.922], [7.044, -6.675, 6.922], [0.34, -11.23, 6.922], [1.32, -5.803, 6.799], [-0.082, -1.247, 6.799], [2.721, -10.358, 6.799], [5.961, -10.603, 7.307], [4.559, -6.047, 7.307], [-2.145, -10.603, 7.307], [0.306, -8.611, 8.021], [-1.096, -4.055, 8.021], [7.01, -4.055, 8.021], [4.19, -12.428, 7.916], [2.788, -7.872, 7.916], [1.387, -3.316, 7.916], [-2.238, -8.169, 8.404], [5.867, -8.169, 8.404], [4.466, -3.614, 8.404], [4.122, -9.892, 9.058], [2.72, -5.336, 9.058], [1.318, -0.78, 9.058], [0.293, -6.053, 9.158], [8.398, -6.053, 9.158], [1.695, -10.609, 9.158], [-2.153, -5.642, 9.733], [5.953, -5.642, 9.733], [-0.751, -10.197, 9.733], [1.706, -8.262, 10.234], [0.304, -3.706, 10.234], [3.107, -12.818, 10.234], [-3.931, -7.443, 10.262], [4.174, -7.443, 10.262], [2.772, -2.887, 10.262], [-0.763, -7.716, 10.849], [7.334, -7.717, 10.847], [5.937, -3.16, 10.854], [1.697, -5.703, 11.455], [0.284, -1.168, 11.45], [3.085, -10.267, 11.47], [5.577, -9.547, 11.462], [4.186, -4.994, 11.466], [-2.518, -9.558, 11.422], [-0.785, -5.218, 11.993], [7.301, -5.22, 11.966], [0.606, -9.78, 11.971], [-2.551, -6.927, 12.5], [5.5, -6.966, 12.542], [4.144, -2.393, 12.542], [4.489, -12.273, 12.594], [3.085, -7.69, 12.622], [1.717, -3.158, 12.622], [0.651, -7.253, 13.292], [-0.742, -2.753, 13.256], [2.085, -11.839, 13.35], [4.526, -9.957, 13.882], [3.131, -5.36, 13.829], [-3.574, -9.909, 13.773], [-1.185, -9.049, 13.661], [-2.591, -4.498, 13.711], [5.509, -4.461, 13.692], [0.674, -4.77, 14.365], [8.746, -4.812, 14.273], [2.055, -9.343, 14.262], [-3.495, -7.465, 14.736], [4.512, -7.452, 14.896], [3.148, -2.777, 14.858], [-1.226, -6.331, 15.094], [6.85, -6.465, 14.691], [0.278, -11.046, 15.004], [1.862, -7.057, 15.507], [0.609, -2.334, 15.321], [3.59, -11.628, 15.745], [-0.714, -8.775, 16.655], [0.16, -6.068, 17.767], [1.501, -3.546, 17.681], [-4.156, -9.277, 17.089], [2.537, -9.297, 17.386], [3.554, -5.231, 16.892], [4.315, -2.081, 17.938], [-3.614, -5.388, 16.835], [7.808, -7.929, 16.88], [1.299, -13.392, 16.74], [-2.891, -9.948, 19.439], [-1.856, -7.34, 19.498], [-1.419, -3.885, 19.578], [-0.926, -0.93, 19.514], [1.031, -10.702, 19.718], [1.838, -7.574, 19.41], [2.324, -4.305, 20.151], [3.972, -11.182, 18.98], [5.089, -7.645, 18.871], [5.888, -4.919, 19.31], [-0.443, -8.949, 21.923], [0.197, -5.76, 21.923], [0.837, -2.571, 21.923], [-3.825, -8.494, 21.923], [2.939, -9.405, 21.923], [3.579, -6.216, 21.923], [4.219, -3.027, 21.923], [-3.185, -5.305, 21.923], [6.962, -6.672, 21.923], [2.299, -12.594, 21.923], [-2.454, -10.316, 24.233], [-1.814, -7.127, 24.233], [-1.174, -3.938, 24.233], [-0.534, -0.749, 24.233], [0.928, -10.772, 24.233], [1.568, -7.583, 24.233], [2.208, -4.394, 24.233], [4.31, -11.227, 24.233], [4.95, -8.038, 24.233], [5.59, -4.849, 24.233]]}, "structure_relaxed_by_DFT": {"cell_angstrom": [[-5.302, -9.112, 0.0], [9.507, -4.556, 0.0], [0.0, 0.0, 29.733]], "elements": ["Si", "Si", "Si", "Si", "Si", "Si", "Si", "Si", "Si", "Si", "Si", "Si", "Ta", "Ta", "Ta", "Ta", "Ta", "Ta", "Ta", "Ta", "Ta", "Si", "Si", "Si", "Si", "Si", "Si", "Si", "Si", "Si", "Si", "Si", "Si", "Si", "Si", "Si", "Si", "Si", "Si", "Ta", "Ta", "Ta", "Ta", "Ta", "Ta", "Ta", "Ta", "Ta", "Si", "Si", "Si", "Si", "Si", "Si", "Si", "Si", "Si", "Si", "Si", "Si", "Si", "Si", "Si", "Si", "Si", "Si", "Ta", "Ta", "Ta", "Ta", "Ta", "Ta", "Ta", "Ta", "Ta", "Si", "Si", "Si", "Si", "Si", "Si", "Ce", "Ce", "Ce", "Ce", "Ce", "Ce", "Ce", "Ce", "Ce", "Ce", "Ce", "Ce", "Ce", "Ce", "Ce", "Ce", "Ce", "Ce", "Ce", "Ce", "Ce", "Ce", "Ce", "Ce", "Ce", "Ce", "Ce", "Ce", "Ce", "Ce", "Ce", "Ce", "Ce", "Ce", "Ce", "Ce", "Ce", "Ce", "Ce", "Ce"], "positions_angstrom": [[1.643, -8.178, 5.619], [0.242, -3.622, 5.619], [3.045, -12.734, 5.619], [-0.292, -9.521, 5.5], [-1.694, -4.965, 5.5], [6.411, -4.965, 5.5], [-3.627, -8.515, 6.242], [4.478, -8.515, 6.242], [3.077, -3.959, 6.242], [-1.061, -6.675, 6.922], [7.044, -6.675, 6.922], [0.34, -11.23, 6.922], [1.32, -5.803, 6.799], [-0.082, -1.247, 6.799], [2.721, -10.358, 6.799], [5.961, -10.603, 7.307], [4.559, -6.047, 7.307], [-2.145, -10.603, 7.307], [0.306, -8.611, 8.021], [-1.096, -4.055, 8.021], [7.01, -4.055, 8.021], [4.19, -12.428, 7.916], [2.788, -7.872, 7.916], [1.387, -3.316, 7.916], [-2.238, -8.169, 8.404], [5.867, -8.169, 8.404], [4.466, -3.614, 8.404], [4.122, -9.892, 9.058], [2.72, -5.336, 9.058], [1.318, -0.78, 9.058], [0.293, -6.053, 9.158], [8.398, -6.053, 9.158], [1.695, -10.609, 9.158], [-2.153, -5.642, 9.733], [5.953, -5.642, 9.733], [-0.751, -10.197, 9.733], [1.706, -8.262, 10.234], [0.304, -3.706, 10.234], [3.107, -12.818, 10.234], [-3.931, -7.443, 10.262], [4.174, -7.443, 10.262], [2.772, -2.887, 10.262], [-0.758, -7.711, 10.848], [7.334, -7.71, 10.859], [5.94, -3.155, 10.869], [1.7, -5.716, 11.482], [0.293, -1.168, 11.472], [3.1, -10.265, 11.484], [5.594, -9.542, 11.488], [4.189, -4.986, 11.476], [-2.514, -9.542, 11.449], [-0.798, -5.212, 11.982], [7.3, -5.215, 11.975], [0.605, -9.776, 11.968], [-2.541, -6.92, 12.517], [5.52, -6.941, 12.553], [4.14, -2.374, 12.552], [4.505, -12.267, 12.611], [3.098, -7.707, 12.627], [1.713, -3.172, 12.636], [0.665, -7.274, 13.332], [-0.741, -2.735, 13.314], [2.094, -11.83, 13.366], [4.551, -9.992, 13.915], [3.138, -5.382, 13.873], [-3.563, -9.946, 13.803], [-1.173, -9.04, 13.69], [-2.569, -4.479, 13.748], [5.517, -4.429, 13.714], [0.67, -4.779, 14.372], [8.768, -4.799, 14.298], [2.073, -9.347, 14.296], [-3.484, -7.505, 14.763], [4.514, -7.509, 14.877], [3.152, -2.818, 14.874], [-1.189, -6.426, 15.007], [6.813, -6.404, 14.744], [0.251, -11.041, 15.001], [1.89, -7.018, 15.523], [0.596, -2.343, 15.38], [3.613, -11.589, 15.72], [-0.553, -8.773, 16.726], [0.061, -6.125, 17.765], [1.638, -3.856, 17.544], [-4.138, -9.253, 17.14], [2.566, -9.22, 17.431], [3.844, -5.366, 16.892], [4.32, -2.137, 17.996], [-3.542, -5.388, 16.903], [7.72, -7.815, 16.945], [1.498, -13.317, 16.9], [-2.902, -10.153, 19.514], [-1.819, -7.24, 19.777], [-1.213, -4.094, 19.552], [-0.817, -0.764, 19.712], [0.846, -10.698, 19.888], [1.873, -7.498, 19.46], [2.394, -4.272, 20.11], [4.016, -11.302, 19.252], [5.107, -7.736, 19.39], [5.89, -4.865, 19.381], [-0.39, -8.935, 21.923], [0.25, -5.746, 21.923], [0.89, -2.557, 21.923], [-3.772, -8.48, 21.923], [2.992, -9.391, 21.923], [3.632, -6.202, 21.923], [4.272, -3.013, 21.923], [-3.132, -5.291, 21.923], [7.014, -6.657, 21.923], [2.352, -12.58, 21.923], [-2.401, -10.302, 24.233], [-1.761, -7.113, 24.233], [-1.121, -3.924, 24.233], [-0.481, -0.735, 24.233], [0.981, -10.758, 24.233], [1.621, -7.568, 24.233], [2.261, -4.379, 24.233], [4.364, -11.213, 24.233], [5.004, -8.024, 24.233], [5.643, -4.835, 24.233]]}, "notes_on_the_results": {"warnings": ["The first layer's atoms have moved sideways against one another by 0.9 Å in rms, so that layer has turned or rearranged under the rest of the film, and the results are for that structure. In PET-MAD this placing takes 2.62 J/m² to part, against a median of 2.55 for all 16.", "The ceramic's top, from which the height is taken, is at its highest Si, and 0.29 Å above the bare face's. Of the atoms in its outer 1 Å, 4 of 6 Si have risen by 0.10 to 0.29 Å and 1 of 6 Si has sunk by 0.14 Å. The rest have kept their heights within 0.1 Å.", "Relaxed from where they part, the two sides would give 3.05 J/m². The work to part is less, since a side lies lower when it's relaxed as it was first made.", "By PET-MAD's energies of known phases, these two would react, by 0.39 eV an atom. This is their contact before any new phase has grown."]}, "run_times": ["search of a film's placings with PET-MAD (121 atoms): 162 s on 16 vCPUs (Intel Xeon).", "r²SCAN+rVV10 relaxation of a slab, 9 runs (40 to 121 atoms): 1,078 to 7,913 s each on 16 vCPUs (AMD EPYC, Intel Xeon).", "r²SCAN+rVV10 relaxation of a slab, 2 runs (81 atoms): 34 to 635 s each on 16 vCPUs (AMD EPYC, Intel Xeon)."]}